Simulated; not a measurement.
{"formula": "NdBiI6", "space_group": "C2", "property": "effective masses", "method": {"name": "r²SCAN+rVV10 without spin–orbit coupling or phonons, as the bare bands' conductivity masses, averaged over each edge's carriers at 300 K", "program": "Our DFT code and BoltzTraP2 26.3.1", "known_error": "Without spin–orbit coupling, masses in compounds of Tl, Pb, Bi, Po or At can be far off, and in our tests on two lead chalcogenides were about four times the measured ones or more."}, "notes": ["The layers lie in the ab plane.", "A carrier's mass is the harmonic mean over directions.", "The distance to the next band is the least at one k-point, among the states within 0.1 eV of the edge.", "Spin–orbit coupling on its heavy atoms can change the masses markedly.", "Real 4f levels, which are left out, can lie within the gap, and then take the place of a band edge.", "Coordinates of k are in the reciprocal axes of the conventional cell.", "The remaining notes are on the crystal's structure and ground state.", "Nd is calculated as trivalent, with its 4f electrons held in the core, so their moment and levels are left out. Its PAW file is pslibrary's, regenerated with an added f projector that was set by agreement with VASP.", "Without spin–orbit coupling, the gap in r²SCAN+rVV10 of a compound of Pb, Bi or Po can be far wider than the real one, as it is in PbTe and Bi₂Te₃.", "With spin–orbit coupling a gap in r²SCAN+rVV10 is usually too narrow, so it needn't be nearer the real one than the gap without.", "The ground state's values with spin–orbit coupling are our DFT code's without it, plus the changes that VASP finds in r²SCAN, since our DFT code can't add it with our PAW files that hold 4f electrons in the core."], "caution": "Some of these results are doubtful; see the notes after them.", "structure": {"cell": {"a": 7.643, "b": 13.224, "c": 7.45, "beta": 109.84}, "sites": [["Nd", "2a", 0, 0, 0], ["Bi", "2a", 0, 0.3333, 0], ["I", "4c", 0.2465, 0.1682, 0.2588], ["I", "4c", 0.2454, 0.3337, 0.7459], ["I", "4c", 0.2505, 0.9977, 0.7449]], "relaxed_in": "r²SCAN+rVV10", "starting_structure": "a calculated one from the Open Quantum Materials Database"}, "values": {"electron_mass_mₑ": 1.1, "electron_masses_by_direction_mₑ": {"at 5° from [101]": 0.56, "along b": 1.8, "at 3° from [10−1]": 2.6}, "electron_mass_within_layers_mₑ": 1.5, "electron_density_of_states_mass_mₑ": 2.0, "effective_density_of_conduction_states_at_300_K_per_cm3": 7.2e+19, "conduction_bottom_at": "zone-boundary point k = (0.5, 0.5, −0.5)", "distance_to_the_next_conduction_band_eV": 0.15, "hole_mass_mₑ": 1.8, "hole_masses_by_direction_mₑ": {"at 7° from [101]": 1.2, "at 8° from [10−1]": 1.9, "along b": 3.1}, "hole_mass_within_layers_mₑ": 2.0, "hole_density_of_states_mass_mₑ": 4.1, "effective_density_of_valence_states_at_300_K_per_cm3": 2.1e+20, "valence_top_at": "zone-boundary point k = (0, 1, 0)", "distance_to_the_next_valence_band_eV": 0.01}, "ground_state": {"method": "r²SCAN+rVV10", "program": "our DFT code", "energy_above_hull_meV_per_atom": 26, "magnetic_order_without_4f_moments": "none"}, "notes_on_the_results": {"notes": ["HSE06 puts the valence top near k = (0.2, 0, 0.2), so the holes' masses may differ from these.", "The remaining notes are on the crystal's structure and ground state.", "The ground state's band edges weren't searched for again with spin–orbit coupling, so its gap with that may be too wide."]}, "run_times": {"this_property": ["Our DFT code, r²SCAN+rVV10 single point with band energies, 5 runs (8 atoms, 3×3×3 k-mesh): from 12 s (bands at 55 k-points) to 75 s (bands at 320 k-points) on 16 vCPUs (Intel Xeon), summing to 3.8 min.", "Our DFT code, r²SCAN+rVV10 single point with band energies (8 atoms, 3×3×3 k-mesh, bands at 9 k-points): 24 s on 4 vCPUs (Intel Xeon).", "BoltzTraP2, band interpolation and Boltzmann transport (8 atoms, 9 bands, 585 irreducible k-points): 39 s on 4 vCPUs (AMD EPYC).", "Together these used 65 vCPU-minutes."]}}